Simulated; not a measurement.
{"formula": "Rb2UNp2S6", "space_group": "C2/m", "property": "orbital make-up of the electronic states", "method": {"name": "r²SCAN+rVV10, with Löwdin's projections of the states", "program": "our DFT code", "known_error": "In our tests on 61 crystals, our DFT code and VASP agreed within 0.05 eV on a centre and 1 point on a share nine times in ten, but another choice of orbitals often changes a share by 10 to 60% of itself, and typically moves a centre by 0.1 eV, or by 0.3 for an early metal's d and 0.7 for a metal's p."}, "notes": ["Our DFT code projects the states on free atoms' orbitals, made orthogonal by Löwdin's method, and our own script averages over energy, so counts and shares are approximate.", "A shell's centre is the mean energy of the middle 80% of its filled states, over all its element's atoms, and its marks are the means around their 10% and 90% points. Its count includes its share of the bonds, so a formally empty shell has one too.", "Energies are from the valence-band top, and states are counted down to −12 eV, or −17 for Rb 4p, U 6d, Np 6d and S 3p. A shell may have gaps between its marks, so its centre is a mean and needn't be a level. Weight in a distant band can pull a mark far out, and the centre too.", "In reality the 5f states of U and Np are much changed by spin–orbit coupling and by correlation, which are left out, so their figures are only a rough guide.", "The shares of the highest filled and the lowest empty state are means over any states that are degenerate with them. Those within 0.3 eV can differ, since a flatter band nearby can outweigh that state.", "The rest of the states lies in shells that aren't named, such as most elements' outer s, or in no orbital, as between the atoms. Most metals' empty p shells aren't projected on, so their neighbours' counts and shares take in part of that weight.", "The d shells of U and Np are wide enough to take in part of the neighbours' states, so their weight in the filled states can be too high.", "These states are calculated without spin–orbit coupling, which would split Rb 4p.", "The remaining notes are on the crystal's structure and ground state.", "A partly filled 5f shell has several states in r²SCAN, and a calculation can end in one that is up to 0.1 eV per atom above the lowest, with another gap and another ranking of the magnetic orders.", "The ground state's moments on uranium and neptunium are the spins alone, without the orbital moments that spin–orbit coupling brings. The real moments on uranium and neptunium, and their order, may be quite different, or they may vanish.", "r²SCAN puts the filled 5f levels of uranium and neptunium too high and the empty ones too low, so the real gap may be much wider than r²SCAN's.", "r²SCAN+rVV10 can choose the wrong magnetic order, or give one to a crystal that really has none."], "caution": "The crystal's structure or ground state is in some doubt; see the notes after the results.", "values": {"filled_shells": {"Rb 4p": {"electrons_per_atom": 6.0, "centre_eV": -11.58, "lower_mark_eV": -12.1, "upper_mark_eV": -11.4}, "U 6d": {"electrons_per_atom": 2.3, "centre_eV": null, "lower_mark_eV": null, "upper_mark_eV": -2.4}, "U 5f": {"electrons_per_atom": 2.9, "centre_eV": -0.93, "lower_mark_eV": -2.8, "upper_mark_eV": -0.1}, "Np 6d": {"electrons_per_atom": 1.9, "centre_eV": null, "lower_mark_eV": null, "upper_mark_eV": -2.5}, "Np 5f": {"electrons_per_atom": 4.2, "centre_eV": -0.49, "lower_mark_eV": -2.1, "upper_mark_eV": -0.2}, "S 3p": {"electrons_per_atom": 4.7, "centre_eV": -3.03, "lower_mark_eV": -4.1, "upper_mark_eV": -2.2}}, "shares_within_0.3_eV_of_the_valence_band_top_percent": {"Np 5f": 71, "U 5f": 15, "S 3p": 9, "Np 6d": 2, "U 6d": 1, "the rest": 1}, "shares_within_0.3_eV_of_the_conduction_band_bottom_percent": {"U 5f": 76, "Np 6d": 8, "S 3p": 8, "Np 5f": 5, "the rest": 3}, "shares_of_the_highest_filled_state_percent": {"U 5f": 44, "Np 5f": 36, "S 3p": 16, "Np 6d": 2, "U 6d": 1, "the rest": 1}, "shares_of_the_lowest_empty_state_percent": {"U 5f": 73, "Np 6d": 14, "S 3p": 6, "Np 5f": 3, "the rest": 3}, "other_spins_edge_below_the_valence_band_top_eV": 0.24, "other_spins_edge_above_the_conduction_band_bottom_eV": 0.84, "top_and_bottom_have_opposite_spins": false}, "structure": {"cell": {"a": 7.115, "b": 12.337, "c": 8.063, "beta": 107.23}, "sites": [["Rb", "4g", 0, 0.1687, 0], ["U", "2c", 0, 0, 0.5], ["Np", "4h", 0, 0.3331, 0.5], ["S", "4i", 0.2567, 0, 0.311], ["S", "8j", 0.2255, 0.1643, 0.6901]], "relaxed_in": "r²SCAN+rVV10", "starting_structure": "a calculated one from the Alexandria database"}, "ground_state": {"method": "r²SCAN+rVV10", "program": "our DFT code", "energy_above_hull_meV_per_atom": 25, "magnetic_order": "ferrimagnetic", "kind_of_order_is_decided_in_this_method": false}, "notes_on_the_results": {"notes": ["Part of U 6d lies far down, among the s bands, which pull its lower mark down to −12.8 eV, and can pull its centre too, which comes out at −4.87 eV, so neither is given as a value.", "Part of Np 6d lies far down, among the s bands, which pull its lower mark down to −12.8 eV, and can pull its centre too, which comes out at −4.67 eV, so neither is given as a value.", "The highest energy at which Rb 4p holds most of the states is −11.21 eV, and the next band begins 6.45 eV above that.", "The remaining notes are on the crystal's structure and ground state.", "The magnetic order is undecided, since most of the net moment is that of U spins, alone or in chains or layers, on which the other spins' couplings largely cancel, and no order was obtained that differs only in that these alternate."]}, "run_times": {"this_property": ["Our DFT code, r²SCAN+rVV10 single point with density of states (11 atoms, 100 k-points, 800-point k-mesh for the density of states, spin-polarised): 5.4 min on 16 vCPUs (AMD EPYC)."]}}